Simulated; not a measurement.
{"formula": "Ba2P2Se6", "space_group": "P2_1/c", "property": "electronic permittivity and Born charges", "method": {"name": "HSE06 perturbation theory, with the ions held, on the structure from r²SCAN+rVV10", "program": "dft", "known_error": "In our tests of HSE06 on 19 crystals without moments, the electronic permittivity was typically 2% from the measured one, and at worst 35% too low."}, "notes": ["Those differ slightly, which adds to the error of any difference between the runs, and can by itself fail a check.", "The indices and the reflectance, at normal incidence, hold well below the gap and above the vibrations, and the polarisability is by Clausius and Mossotti's relation. A single permittivity is a mean over directions, and the single index and the reflectance follow from the mean electronic permittivity. The principal indices are listed lowest first, and the birefringence is their spread.", "Tensors have x along a and y in the plane of a and b, and a Born tensor is that of the atom at its site's listed position, with a row for each direction of the field. An element's sites are numbered in the structure's order.", "The structure's stability wasn't tested in HSE06.", "The remaining notes are on the crystal's structure and ground state.", "The gap in r²SCAN+rVV10 is typically 20 to 30% too narrow, by our tests."], "caution": "The crystal's structure or ground state is in some doubt; see the notes after the results.", "values": {"electronic_permittivity": 5.47, "refractive_index": 2.34, "principal_refractive_indices": [2.288, 2.331, 2.393], "birefringence": 0.104, "reflectance_below_the_gap": 0.161, "electronic_polarisability_Å3_per_formula_unit": 40.9, "electronic_permittivity_tensor": [[5.56, 0, -0.14], [0, 5.24, 0], [-0.14, 0, 5.6]], "born_charges_e": [{"site": "Ba", "mean": 2.68, "tensor": [[2.74, 0.12, -0.14], [0.18, 2.52, -0.16], [0, -0.35, 2.79]]}, {"site": "P", "mean": 1.61, "tensor": [[1.77, -0.3, -0.31], [-0.29, 1.38, -0.38], [-0.16, -0.37, 1.67]]}, {"site": "Se1", "mean": -1.41, "tensor": [[-1.47, 0.45, 0.26], [0.4, -1.59, -0.05], [0.21, 0.02, -1.16]]}, {"site": "Se2", "mean": -1.41, "tensor": [[-1.68, -0.01, 0.17], [-0.12, -1.14, -0.05], [0.03, -0.16, -1.41]]}, {"site": "Se3", "mean": -1.47, "tensor": [[-1.35, -0.06, 0.03], [-0.1, -1.17, 0.11], [-0.08, 0.35, -1.89]]}]}, "structure": {"cell": {"a": 7.045, "b": 7.857, "c": 12.437, "beta": 123.68}, "sites": [["Ba", "4e", 0.2099, 0.0921, 0.2499], ["P", "4e", 0.1049, 0.6117, 0.0598], ["Se", "4e", 0.1455, 0.2022, 0.9633], ["Se", "4e", 0.2839, 0.7063, 0.9734], ["Se", "4e", 0.3257, 0.5175, 0.2571]], "relaxed_in": "r²SCAN+rVV10", "starting_structure": "a measured one from the Crystallography Open Database"}, "ground_state": {"method": "r²SCAN+rVV10", "program": "dft", "energy_above_hull_meV_per_atom": 0, "magnetic_order": "none"}, "notes_on_the_results": {"notes": ["The field's first k-mesh was too coarse, so HSE06's response is from a finer one.", "The remaining notes are on the crystal's structure and ground state.", "Learned potentials relaxed some other structures of this formula and put them higher, and DFT didn't calculate them, so one may still be lower."]}, "run_times": {"this_property": ["HSE06 single point (20 atoms, 8 k-points): 35 s on 16 vCPUs (AMD EPYC).", "HSE06 DFPT permittivity and Born charges with their ground state, 2 runs (20 atoms): 20 min (8 k-points) and 4.5 h (36 k-points) on 32 vCPUs (AMD EPYC).", "r²SCAN DFPT permittivity and Born charges with their ground state (20 atoms, 8 k-points): 3.0 min on 16 vCPUs (AMD EPYC).", "r²SCAN DFPT permittivity and Born charges with their ground state (20 atoms, 36 k-points, further k-points of its own for the field's response): 67 s on 16 vCPUs (AMD EPYC).", "Together these used 155 vCPU-hours."]}}